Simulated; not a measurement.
{"formula": "MgZr2As2", "space_group": "P4/mbm", "property": "optical response and colour of a metal", "method": {"name": "r²SCAN", "program": "dft", "known_error": "In our tests on 21 metals, its reflectance near 633 nm missed the measured one by 4 percentage points in the median, but by 19 to 28 in copper, TiN and AuAl₂, and in an earlier test by 38 in VN."}, "notes": ["The spectrum is that of independent particles, without local fields or spin–orbit coupling. The free electrons' damping isn't calculated, but taken as 0.1 eV. The transitions between bands are smeared by 0.1 eV, and their lifetimes, which would smooth peaks and dips, are left out.", "A reflectance is a flat surface's at normal incidence, and the colour is that of its mirror reflection in daylight. They and ε are means over polarisations. The film is free-standing and has that mean ε, and the sunlight is AM1.5G. The sphere is far smaller than the wavelength, and a value for a range is a mean over photon energy. The dip is the lowest clear local minimum from 390 to 750 nm, and its place is only rough."], "caution": "Some of these results are doubtful; see the notes after them.", "structure": {"cell": {"a": 7.343, "c": 3.606}, "sites": [["Mg", "2a", 0, 0, 0], ["Zr", "4h", 0.1448, 0.6448, 0.5], ["As", "4g", 0.3496, 0.8496, 0]], "relaxed_in": "r²SCAN", "starting_structure": "a calculated one from the Alexandria database"}, "values": {"unscreened_plasma_energy_of_free_electrons_eV": null, "polarisation_of_plasmon_and_onset": "none, as they are those of the mean ε", "lowest_plasmon_eV": null, "interband_onset_eV": null, "reflectance_percent": {"450 nm": 48, "550 nm": 44, "633 nm": 47, "650 nm": 48}, "permittivity_at_633_nm": {"ε1": 7.9, "ε2": 18}, "dip_in_reflectance": {"wavelength_nm": 550, "reflectance_percent": 44}, "interband_ε2": {"0.5 eV": 32, "0.75 eV": 25, "1 eV": 18, "1.25 eV": 11, "1.5 eV": 19, "2 eV": 17, "3 eV": 16, "5 eV": 13}, "colour_CIELAB": {"L*": 73, "a*": 2, "b*": -3, "C*": 3}, "sunlight_absorbed_by_an_opaque_piece_percent": 52, "daylight_through_a_10_nm_film_percent": 27, "width_of_hyperbolic_range_eV": 0.0, "absorption_of_a_small_sphere_in_water_um2_per_um3": {"400 to 700 nm": 11, "700 to 1350 nm": 3.6}, "mean_interband_ε2_from_800_to_2500_nm": 20}, "ground_state": {"method": "r²SCAN", "program": "dft", "energy_above_hull_meV_per_atom": 106, "magnetic_order": "none"}, "notes_on_the_results": {"notes": ["In this method it is a semimetal, whose few free carriers depend on how the Fermi level is smeared. Their plasma energy comes out about 1.4 eV (1.4 across c and 1.3 along c), which is too rough to count as a value, and the plasmon gets none either.", "Up to 8 eV, the mean ε₂ of the transitions between bands has local peaks of 24 at 1.7 eV and 19 at 2.6 eV. It is already over 1 at 0.3 eV, the lowest energy that is looked at, so no onset is given.", "At 633 nm, depending on the polarisation, it reflects 50% across c and 41% along c, a contrast of 9 points.", "The absorption of a small sphere of it in water has no strong, clear peak between 0.5 and 5 eV, but rises to 40 μm² per μm³ by 5 eV. The sphere's plasmon needs ε₁ near −3.5 and a small ε₂.", "From 4.37 eV to 4.98 eV, ε₁ is negative for one polarisation and positive for another. But to count as hyperbolic it has to be larger in size than ε₂ in both, and no such range is 0.05 eV wide. Within that stretch it comes nearest at 4.86 eV, where ε is −1.6 + 13i across c and 1.7 + 14i along c."]}, "run_times": {"this_property": ["r²SCAN single point with independent-particle optics (10 atoms, 300 k-points, 150-point k-mesh for the optics, 142 bands, k·p interpolation between the k-points): 52 s on 4 vCPUs (AMD EPYC)."]}}